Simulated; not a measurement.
{"formula": "Ca3Ni2Al2", "space_group": "Pbcm", "property": "electric field gradients and quadrupole couplings", "method": {"name": "r²SCAN", "program": "our DFT code", "known_error": "In our tests on 74 crystals, 83 quadrupole couplings of various elements lay typically 10% from the measured ones, and within 25% four times in five, though small ones can be far off."}, "notes": ["The gradients are for atoms at rest. Vzz is the tensor's principal value of largest size. A coupling is the size of eQVzz/h, for the isotope's tabulated quadrupole moment Q (Stone, IAEA, INDC(NDS)-0833, 2021). A site's number counts its element's sites in the structure's order.", "The gradient at Ni is less sure than the known error says. In our repeats of gradients over 0.3 × 10²¹ V/m² that passed our other checks, our DFT code's and VASP's sizes differed by over a quarter at 17 of 48 sites of Ni and 12 of 44 of Ir, against 4% of all others."], "caution": "Some of these results are doubtful; see the notes after them.", "values": {"sites": {"Ca1": {"Vzz_1e21_V_per_m2": 2.24, "asymmetry": 0.57, "isotope": "43Ca", "quadrupole_coupling_size_MHz": 2.21, "highest_NQR_line_MHz": 0.457}, "Ca2": {"Vzz_1e21_V_per_m2": 3.22, "asymmetry": 0.97, "isotope": "43Ca", "quadrupole_coupling_size_MHz": 3.18, "highest_NQR_line_MHz": 0.612}, "Ni": {"Vzz_1e21_V_per_m2": -3.73, "asymmetry": 0.49, "isotope": "61Ni", "quadrupole_coupling_size_MHz": 14.6, "highest_NQR_line_MHz": 7.6}, "Al1": {"Vzz_1e21_V_per_m2": -2.27, "asymmetry": 0.25, "Vzz_axis": "at 23° to its shortest bond (to Ni)", "isotope": "27Al", "quadrupole_coupling_size_MHz": 8.04, "highest_NQR_line_MHz": 2.38}, "Al2": {"Vzz_1e21_V_per_m2": 2.68, "asymmetry": 0.69, "Vzz_axis": "at 87° to its shortest bond (to Ni)", "isotope": "27Al", "quadrupole_coupling_size_MHz": 9.51, "highest_NQR_line_MHz": 2.65}}}, "structure": {"cell": {"a": 5.839, "b": 7.965, "c": 13.136}, "sites": [["Ca", "4d", 0.1451, 0.2327, 0.25], ["Ca", "8e", 0.3552, 0.6066, 0.5971], ["Ni", "8e", 0.1221, 0.526, 0.087], ["Al", "4c", 0.1065, 0.25, 0], ["Al", "4d", 0.3192, 0.5811, 0.25]], "relaxed_in": "r²SCAN", "starting_structure": "a guess, made by putting other elements into a known structure and scaling its cell"}, "ground_state": {"method": "r²SCAN", "program": "our DFT code", "energy_above_hull_meV_per_atom": 96, "magnetic_order": "none"}, "notes_on_the_results": {"notes": ["By Löwdin's projections, Al1's p orbital along the axis of Vzz holds 0.91 electrons, and the two across it 0.88 each on average; Al2's p orbital along the axis of Vzz holds 0.83 electrons, and the two across it 0.97 each on average. These counts move charge from anions to cations, so they compare only between sites with like neighbours, and to about 0.03 electron. In our tests an imbalance of under 0.2 electron followed the gradient poorly.", "At Ca1, Ca2 and Ni, a coarser mesh of k-points may change the gradient by up to a quarter, or by 0.04 × 10²¹ V/m² where it is small.", "Where the asymmetry is near 1, Vzz's sign and axis say little."]}, "run_times": {"this_property": ["Our DFT code, r²SCAN single point with electric field gradients, 2 runs (28 atoms): 29 s (108 k-points) and 43 s (168 k-points) on 16 vCPUs (Intel Xeon).", "Our DFT code, r²SCAN single point (28 atoms, 150 k-points): 46 s on 16 vCPUs (Intel Xeon).", "Together these used 31 vCPU-minutes."]}}